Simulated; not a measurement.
{"formula": "BaBiO(BO3)", "space_group": "Pnma", "property": "lattice thermal conductivity", "of": {"temperature_K": 600}, "method": {"name": "the phonons' Boltzmann equation with three-phonon, four-phonon and isotope scattering, and wave-like tunnelling between branches, on forces from r²SCAN", "program": "The DFT code, phono3py 4.13 and FourPhonon 1.3, with our own scripts for the force constants", "known_error": "In our test of r²SCAN near 300 K on 7 crystals with such strongly damped phonons, it was typically a factor of 1.4 from the measured value, and mostly too low."}, "notes": ["The crystal is taken as perfectly ordered, and any mixing of its elements on one kind of site, as in a solid solution, would usually lower the conductivity, and greatly if their masses differ widely.", "The conductivity is a mean over directions, for the perfect lattice as it is at 0 K, whether or not that survives to this temperature.", "The force constants were fitted to the forces in 50 randomly displaced supercells, with Born charges found by perturbation theory with r²SCAN.", "The strongest bonds set the cubic forces' share, which says little of a loosely held atom.", "The carriers' medians are weighted by the heat that each mode carries, and that of the free path needn't be the product of the other two. These medians follow whichever modes still carry the heat, so more scattering can raise them.", "The carriers' speed along a direction is only its part that way, and the figures that name no direction are of the mean.", "Branches are counted from the lowest at each wavevector.", "The phonons' mesh has 225 wavevectors, and a listed mode's share of the heat is that of all its equivalent wavevectors together. The modes nearest Γ also stand for the longer waves that the mesh misses, so their shares, and those of the lowest frequencies, depend on the mesh.", "Tunnelling between branches is in the conductivity, and is left out of the shares of the heat and of the medians.", "The grains' walls are taken to scatter every phonon. The values by axis within one grain have the bulk crystal's tunnelling.", "Wavevectors q are in the reciprocal axes of the conventional cell.", "The vibrations are calculated without spin–orbit coupling, which can shift them with such heavy atoms.", "The remaining notes are on the crystal's structure and ground state.", "With spin–orbit coupling a gap in r²SCAN is usually too narrow, so it needn't be nearer the real one than the gap without."], "caution": "Some of these results are doubtful; see the notes after them.", "values": {"conductivity_W_per_m_K": 1.3, "conductivity_by_axis_W_per_m_K": {"a": 0.8, "b": 2.3, "c": 0.94}, "isotopically_pure_conductivity_W_per_m_K": 1.4, "conductivity_in_100_nm_grains_W_per_m_K": 1.2, "conductivity_by_axis_within_one_100_nm_grain_W_per_m_K": {"a": 0.65, "b": 2.1, "c": 0.78}, "frequency_below_which_heat_is_carried_in_100_nm_grains_cm-1": {"50%": 47, "90%": 216}, "percent_of_heat_by_the_lowest_three_branches_in_100_nm_grains": 53, "lattice_thermal_diffusivity_mm2_per_s": 0.56, "isochoric_heat_capacity_MJ_per_m3_K": 2.39, "heat_carriers": {"median_free_path_nm": 11, "median_speed_km_per_s": 1.9, "median_lifetime_ps": 4.9, "percent_of_heat_capacity_that_carries_half_the_heat": 0.88}, "heat_carriers_along_the_best_direction": {"median_speed_km_per_s": 1.6, "median_lifetime_ps": 3.4, "percent_of_heat_capacity_that_carries_half_the_heat": 1.4}, "heat_carriers_along_the_worst_direction": {"median_speed_km_per_s": 1.4, "median_lifetime_ps": 8.8, "percent_of_heat_capacity_that_carries_half_the_heat": 0.17}, "frequency_below_which_heat_is_carried_cm-1": {"50%": 42, "90%": 175}, "percent_of_heat_by_frequency_cm-1": {"0 to 50": 63, "50 to 100": 23, "100 to 150": 2, "150 to 200": 4, "200 to 250": 2, "250 to 300": 1, "300 to 350": 2, "over 350": 4}, "percent_of_heat_by_branch": {"1": 25, "2": 19, "3": 16, "4": 4, "5": 3, "6": 3, "7 to 84": 30}, "modes_that_carry_the_most_heat": [{"branch": 3, "at": "q = (0, 0, 1/5)", "equivalent_wavevectors": 2, "frequency_cm-1": 24, "speed_km_per_s": 3.3, "lifetime_ps": 22, "percent_of_heat": 3.5}, {"branch": 1, "at": "q = (0, 1/9, 0)", "equivalent_wavevectors": 2, "frequency_cm-1": 15, "speed_km_per_s": 2.1, "lifetime_ps": 44, "percent_of_heat": 2.9}, {"branch": 2, "at": "q = (0, 1/9, 0)", "equivalent_wavevectors": 2, "frequency_cm-1": 16, "speed_km_per_s": 2.3, "lifetime_ps": 31, "percent_of_heat": 2.6}, {"branch": 1, "at": "q = (1/5, 0, 0)", "equivalent_wavevectors": 2, "frequency_cm-1": 15, "speed_km_per_s": 1.9, "lifetime_ps": 42, "percent_of_heat": 2.6}, {"branch": 1, "at": "q = (1/5, 1/9, 1/5)", "equivalent_wavevectors": 8, "frequency_cm-1": 23, "speed_km_per_s": 1.8, "lifetime_ps": 14, "percent_of_heat": 2.3}, {"branch": 3, "at": "q = (1/5, 1/9, 0)", "equivalent_wavevectors": 4, "frequency_cm-1": 42, "speed_km_per_s": 4.2, "lifetime_ps": 4.7, "percent_of_heat": 2.3}, {"branch": 3, "at": "q = (1/5, 0, 0)", "equivalent_wavevectors": 2, "frequency_cm-1": 25, "speed_km_per_s": 3.0, "lifetime_ps": 13, "percent_of_heat": 2.1}, {"branch": 3, "at": "q = (0, 1/9, 0)", "equivalent_wavevectors": 2, "frequency_cm-1": 38, "speed_km_per_s": 4.9, "lifetime_ps": 5.2, "percent_of_heat": 1.9}], "heat_capacity_weighted_anharmonic_linewidth_percent_of_frequency": 6.5, "that_linewidth_without_four_phonon_scattering_percent": 4.1, "cubic_forces_at_classical_thermal_displacements_percent_of_harmonic": 22, "four_phonon_percent_of_heat_carrying_phonons_scattering": 15, "tunnelling_percent_of_conductivity": 25}, "structure": {"cell": {"a": 8.648, "b": 5.15, "c": 9.715}, "sites": [["Ba", "4c", 0.0069, 0.25, 0.184], ["Bi", "4c", 0.1936, 0.25, 0.562], ["B", "4c", 0.2987, 0.25, 0.9429], ["O", "4c", 0.311, 0.25, 0.0853], ["O", "4c", 0.4241, 0.25, 0.5839], ["O", "8d", 0.2066, 0.5141, 0.3771]], "relaxed_in": "r²SCAN", "starting_structure": "a calculated one from the Materials Project"}, "ground_state": {"method": "r²SCAN", "program": "dft", "energy_above_hull_meV_per_atom": 0, "magnetic_order": "none"}, "notes_on_the_results": {"notes": ["The conductivity would be 16% higher without four-phonon scattering, and 1% lower in the relaxation-time approximation.", "Our own correction for the longest sound waves, which phono3py's mesh samples poorly, gives 12% of the conductivity.", "Tunnelling isn't calculated again for the mean values without four-phonon scattering, with one isotope of each element and in grains, but is held at 0.33 W/(m K).", "By the fitted force constants, the lowest optical mode at Γ is 46 cm⁻¹, with 71% of its kinetic energy on Bi and 18% on Ba; and the lowest mode of the waves that double the cell, at q = (0, 0, 1/2), is 31 cm⁻¹, moving the atoms mostly along b, with 58% of its kinetic energy on Bi, 29% on Ba and 10% on O. Under 40 cm⁻¹ the fit can be off by tens of cm⁻¹, and can hide a weak instability.", "At 600 K its phonons are strongly damped. Heat then also shifts their frequencies, which is left out, and can change the value by a third or more.", "A separate calculation of its harmonic spectrum, by frozen waves, found no imaginary mode at its own wavevectors.", "The remaining notes are on the crystal's structure and ground state.", "Without spin–orbit coupling, a wide gap in r²SCAN of an oxide of Bi is typically within about 10% of the measured edge of absorption."]}, "run_times": {"this_property": ["Drawing of randomly displaced supercells: 2 s on 4 vCPUs (AMD EPYC).", "r²SCAN single point, 54 runs: from 11 s (84 atoms, 4 k-points) to 46 s (140 atoms, 4 k-points) on 16 vCPUs (AMD EPYC), summing to 19 min.", "r²SCAN DFPT permittivity and Born charges with their ground state (28 atoms, 24 k-points, further k-points of its own for the field's response): 38 s on 16 vCPUs (AMD EPYC).", "phono3py and FourPhonon, phonon Boltzmann transport with three-phonon scattering and randomly sampled four-phonon processes, after a fit of force constants to given forces (28 atoms, 225 three-phonon q-points): 8.0 min on 16 vCPUs (AMD EPYC).", "Together these used 7.4 vCPU-hours."]}}